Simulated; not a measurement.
{"formula": "LaRhSn", "space_group": "P-62m", "property": "electric field gradients and quadrupole couplings", "method": {"name": "r²SCAN", "program": "dft", "known_error": "In our tests on 74 crystals, 83 quadrupole couplings of various elements lay typically 10% from the measured ones, and within 25% four times in five, though small ones can be far off."}, "notes": ["The gradients are for atoms at rest. Vzz is the tensor's principal value of largest size. A coupling is the size of eQVzz/h, for the isotope's tabulated quadrupole moment Q (Stone, IAEA, INDC(NDS)-0833, 2021). A site's number counts its element's sites in the structure's order.", "Spin–orbit coupling is left out, which can move the gradients at and beside Sn. In our tests it moved some heavy elements' by next to nothing, and Bi's in Bi₂Se₃ by over half."], "caution": "Some of these results are doubtful; see the notes after them.", "structure": {"cell": {"a": 7.515, "c": 4.238}, "sites": [["La", "3f", 0.4172, 0, 0], ["Rh", "1a", 0, 0, 0], ["Rh", "2d", "1/3", "2/3", 0.5], ["Sn", "3g", 0.7558, 0, 0.5]], "relaxed_in": "r²SCAN", "starting_structure": "a calculated one from the Materials Project"}, "values": {"sites": {"La": {"Vzz_1e21_V_per_m2": 9.26, "asymmetry": 0.76, "Vzz_axis": "at right angles to c", "isotope": "139La", "quadrupole_coupling_size_MHz": 46.1, "highest_NQR_line_MHz": 9.27}, "Rh1": {"Vzz_1e21_V_per_m2": 0.53, "asymmetry": 0.0}, "Rh2": {"Vzz_1e21_V_per_m2": 15.4, "asymmetry": 0.0}, "Sn": {"Vzz_1e21_V_per_m2": -8.88, "asymmetry": 0.8}}}, "ground_state": {"method": "r²SCAN", "program": "dft", "energy_above_hull_meV_per_atom": 0, "magnetic_order": "none"}, "notes_on_the_results": {"notes": ["At Rh1, Rh2 and Sn, a coarser mesh of k-points may change the gradient by up to a quarter, or by 0.04 × 10²¹ V/m² where it is small.", "Where the asymmetry is near 1, Vzz's sign and axis say little."]}, "run_times": {"this_property": ["r²SCAN single point with electric field gradients (9 atoms, 2,299 k-points): 23 s on 16 vCPUs (AMD EPYC).", "r²SCAN single point with electric field gradients (9 atoms, 1,215 k-points): 21 s on 4 vCPUs (AMD EPYC).", "Together these used 7.5 vCPU-minutes."]}}